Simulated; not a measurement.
{"formula": "ZnRhTeO6", "space_group": "P-31c", "property": "magnetocrystalline anisotropy and orbital moments", "method": {"name": "r²SCAN with spin–orbit coupling, by second variation with a local stand-in for r²SCAN's exchange–correlation kernel in the spins' response", "program": "dft", "known_error": "On 20 ferromagnetic metals in our tests, given their measured structures and orders, it had the measured easy direction for 15 and the anisotropy constant within a factor of two for 10, but another order can reverse its sign."}, "notes": ["These values belong to the calculated collinear order, which may well not be the real one, and another order would have others.", "The finest k-mesh has 1,440 points, with 116 empty bands and a smearing of 0.1 eV.", "The remaining notes are on the crystal's structure and ground state.", "Without a U, r²SCAN can turn an insulating oxide or halide with moments into a metal.", "The magnetic orders were compared without spin–orbit coupling, which is strong on Rh, and can change which is lowest.", "r²SCAN can give a metal moments that are too large, or that the real one lacks, and can choose the wrong order."], "values": {"anisotropy_constant_MJ_per_m3": null}, "structure": {"cell": {"a": 5.108, "c": 8.853}, "sites": [["Zn", "2b", 0, 0, 0], ["Rh", "2c", "1/3", "2/3", 0.25], ["Te", "2d", "2/3", "1/3", 0.25], ["O", "12i", 0.006, 0.3525, 0.6319]], "relaxed_in": "r²SCAN", "starting_structure": "a calculated one from the Alexandria database"}, "ground_state": {"method": "r²SCAN", "program": "dft", "energy_above_hull_meV_per_atom": 60, "magnetic_order": "ferromagnetic"}, "notes_on_the_results": {"notes": ["None of the figures below is given as a value, since it is an oxide or a halide that comes out as a metal, which is often false and then spoils the anisotropy.", "Spin–orbit coupling is added to the collinear state by second variation. In r²SCAN the spin moments within atomic spheres are Rh 0.45, O 0.07 μB. The net spin moment gives μ₀M = 0.12 T.", "The spins come out lying in the plane at right angles to c. Along c they cost 1.43 meV per magnetic atom more, so K = −2.29 MJ/m³, to within about 0.22 from the k-points and their smearing. The order has less symmetry than the crystal, and these directions are for one of its domains.", "Orbital moments within atomic spheres, in second variation, with the spins along c and then along b, and positive where parallel to the atom's spin: Rh 0.019 and 0.099; O 0.001 and 0.003 μB."]}, "run_times": {"this_property": ["r²SCAN single point with force-theorem magnetic anisotropy, 2 runs (18 atoms, 180 k-points, spin-polarised): 61 s and 3.6 min (1,440-point k-mesh for the non-self-consistent bands) on 16 vCPUs (AMD EPYC).", "pymatgen, Ewald sums of magnetic dipoles: 1 s on 4 vCPUs (AMD EPYC).", "Together these used 73 vCPU-minutes."]}}